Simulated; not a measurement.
{"formula": "Rb4MnBr6", "space_group": "R-3c", "property": "relaxed structure and formation energy", "method": {"name": "r²SCAN+U+rVV10 (U = 1.7 eV on Mn)", "program": "dft", "known_error": "On oxides and halides with a U in our tests, it missed measured formation enthalpies by 0.03 eV per atom and volumes by 2% on average. Its competing phases and elements may have used one too. Put on one zero, their energies agreed within 0.13 meV per atom in nine of ten, but about one magnetic run in fifty ended in another state."}, "notes": ["A learned potential took the relaxation's first steps, and DFT finished it. No distortion of lower symmetry was looked for, except any that an order of spins or orbitals brings, so the crystal may be unstable against one.", "The hull is built from a list of measured and predicted phases of these elements, in the same method. Most of those were relaxed by a learned potential and then loosely by DFT, which in a few left the potential's cell as it was.", "The energies of the metals with a U, and of O₂, F₂ and Cl₂, each have a shift that is fitted to measured formation enthalpies.", "A label such as Rb1 counts that element's sites, in the structure's order.", "The formation energy is relative to bcc Rb, Mn's fitted energy and solid Br₂.", "Our list of phases has no other structure of this formula, so none was compared.", "In our tests on five chlorides and bromides, the gap in r²SCAN with a U was up to 1.5 eV too narrow.", "r²SCAN+U+rVV10 can choose the wrong magnetic order, or give one to a crystal that really has none."], "caution": "Some of these results are doubtful; see the notes after them.", "structure": {"cell": {"a": 12.842, "c": 16.158}, "sites": [["Rb", "6a", 0, 0, 0.25], ["Rb", "18e", 0.3738, 0, 0.25], ["Mn", "6b", 0, 0, 0], ["Br", "36f", 0.028, 0.1865, 0.4024]], "relaxed_in": "r²SCAN+U+rVV10 (U = 1.7 eV on Mn)", "before_relaxation": {"source": "a calculated one from the Materials Cloud three-dimensional crystals database, as copied in the data set Massive Atomic Diversity", "space_group": "R-3c", "cell": {"a": 12.826, "c": 16.127}, "sites": [["Rb", "6a", 0, 0, 0.25], ["Rb", "18e", 0.375, 0, 0.25], ["Mn", "6b", 0, 0, 0], ["Br", "36f", 0.0275, 0.1838, 0.4039]]}}, "values": {"formation_energy_eV_per_atom": -1.812, "energy_above_hull_meV_per_atom": 0, "band_gap_eV": 4.07, "gap_is_direct": false, "least_direct_gap_eV": 4.27, "density_g_per_cm3": 3.78, "volume_Å3_per_atom": 34.97, "magnetic_order": "antiferromagnetic", "kind_of_order_is_decided_in_this_method": false, "net_moment_μB_per_formula_unit": 0.0, "dimensions_of_bonding": 3, "is_polar": false, "nearest_neighbours_Å": {"Mn–Br": 2.74, "Rb–Br": 3.33}, "neighbours": {"Rb1": "6 Br at 3.33 Å [distorted RbBr₆ trigonal prism]", "Rb2": "8 Br (2 at 3.44, 2 at 3.45 and 4 at 3.58 Å)", "Mn": "6 Br at 2.74 Å [MnBr₆ octahedron]", "Br": "1 Mn at 2.74 Å and 5 Rb at 3.33 to 3.58 Å"}, "lowest_mixture_of_other_formulas": [{"formula": "RbBr", "space_group": "Pm-3m", "share_of_atoms": 0.545, "formation_energy_eV_per_atom": -1.985, "structure_is_from": "the Materials Project"}, {"formula": "RbMnBr3", "space_group": "Pnma", "share_of_atoms": 0.455, "formation_energy_eV_per_atom": -1.585, "structure_is_by_analogy": true}], "energy_above_that_mixture_meV_per_atom": -9}, "notes_on_the_results": {"notes": ["The RbBr in the mixture lies 3 meV per atom below its usual form, which is in space group Fm-3m (COD 9009737).", "The relaxed crystal is itself among the listed phases, one built by analogy with a form of K₄MnBr₆.", "The magnetic order is undecided, since the lowest states are too close to rank with confidence. The spins lie 7.9 Å or more apart and hardly couple, so they would be paramagnetic at all but the lowest temperatures.", "The gap depends on the order: in r²SCAN+U+rVV10 and on the same k-points, another state, with a net moment of 5.0 μB per formula unit, has a gap that is 0.18 eV narrower.", "Occupations of the d shells' natural orbitals, out of 1 for each spin, with U = 1.7 eV on Mn: Mn, majority 1.00 × 5 and minority 0.09 × 2, 0.02 × 3.", "The band gap is indirect, from the zone-boundary point k = (0, 0, 1.5) to Γ. The least direct gap lies at Γ. Here k is in the reciprocal axes of the conventional cell."]}, "run_times": {"relaxation_and_ground_state": ["The learned potential PET-OMat, first guess at the structure, which DFT may not use (22 atoms): 9 s on 4 vCPUs (AMD EPYC).", "r²SCAN+U+rVV10 single point, 8 runs (spin-polarised): from 5 s (22 atoms, 3×3×3 k-mesh, light settings) to 18 s (44 atoms, 8 k-points, light settings) on 16 vCPUs (AMD EPYC), summing to 1.8 min.", "r²SCAN+U+rVV10 single point (22 atoms, 16 k-points, spin-polarised, light settings): 18 s on 4 vCPUs (AMD EPYC).", "r²SCAN+U+rVV10 relaxation (22 atoms, 3×3×3 k-mesh, spin-polarised, 5 steps): 21 s on 16 vCPUs (AMD EPYC).", "r²SCAN+U+rVV10 single point with band energies, 3 runs (22 atoms, 54 k-points, spin-polarised): from 25 s (bands at 15 k-points) to 28 s (bands at 21 k-points) on 16 vCPUs (AMD EPYC), summing to 80 s.", "Together these used 57 vCPU-minutes."]}}